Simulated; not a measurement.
{"formula": "LaYTi2O6", "space_group": "Pmc2_1", "property": "altermagnetism and spin splitting", "method": {"name": "r²SCAN+U (U = 1.4 eV on Ti)", "program": "dft", "known_error": "Its classing of a given order agreed with a second analysis for all 137 antiferromagnets in our tests, so it is as sure as the calculated order and structure."}, "notes": ["The remaining notes are on the crystal's structure and ground state.", "r²SCAN+U can choose the wrong magnetic order, or give one to a crystal that really has none.", "A U can give moments to a compound with one d electron that really has none, as it does the metal SrVO₃, and VO₂, whose ions really pair."], "structure": {"cell": {"a": 7.805, "b": 5.46, "c": 5.706}, "sites": [["La", "2a", 0, 0.2354, 0], ["Y", "2b", 0.5, 0.2672, 0.1335], ["Ti", "4c", 0.2578, 0.2468, 0.5612], ["O", "2a", 0, 0.3364, 0.5762], ["O", "2b", 0.5, 0.1271, 0.5197], ["O", "4c", 0.2109, 0.055, 0.2524], ["O", "4c", 0.3115, 0.4508, 0.8683]], "relaxed_in": "r²SCAN+U (U = 1.4 eV on Ti)", "starting_structure": "a calculated one from the Materials Project"}, "values": {"is_altermagnet": false, "largest_spin_moment_within_a_sphere_μB": 0.66, "best_other_order_less_best_altermagnet_meV_per_magnetic_atom": -3.0}, "ground_state": {"method": "r²SCAN+U", "program": "dft", "energy_above_hull_meV_per_atom": 12, "magnetic_order": "antiferromagnetic"}, "notes_on_the_results": {"notes": ["In the calculated order, spins are parallel out to 3.97 Å, and opposed in all of the Ti–Ti pairs at 4.02 Å and in none at 5.45 Å. The real crystal's pattern can be another.", "It isn't an altermagnet, since a translation takes one spin's atoms to the other's, which makes the two spins' bands the same at every k-point. Of the orders that were searched, the best altermagnet lies 3 meV per Ti higher."]}}